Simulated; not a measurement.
{"title": "A matched pair for the selective deposition of Mo: MoCl₅, with SiMe₃(NMe₂) as the inhibitor, on Mo(110) and on methoxylated cristobalite", "precursor": "MoCl₅ [molybdenum pentachloride]", "inhibitor": "SiMe₃(NMe₂) [(dimethylamino)trimethylsilane]", "co-reactant": "H₂ [hydrogen]", "series": ["Selective deposition: MoCl₅ [molybdenum pentachloride], after SiMe₃(NMe₂) [(dimethylamino)trimethylsilane], on two surfaces. The first is bare Mo(110), and the second is each member in turn"], "method": "Plane-wave PAW DFT, on periodic slabs. Learned potentials quenched any glass and proposed the poses and paths, and r²SCAN+rVV10 refined the lowest, so it gives the structures, bond lengths and charges. The other functionals' energies are single points on those structures, with hybrids only where the slab has a gap. A lower pose or path may exist, and only a few sorts of first reaction were searched. On a layer those were up to three sorts at what is left of the surface, and one attack on the inhibitor.", "known_errors": "Such calculations failed our test of whether they predict a measured selectivity. A kinetic rule, which we fixed beforehand, turned their energies into a call of growth on one surface, on the other, or with no selectivity. It was right for 22 of 50 published cases (44%), where always saying “no selectivity” is right for 25. Of the 25 selective cases it got 6 and had 3 backwards, and it called 9 of the other 25 selective. Where all the functionals agreed it was right for 19 of 38. On 24 further cases it got 11, as does that same guess. This tests the slabs, the energies and that rule together, and says nothing of any one energy's accuracy. The simpler comparisons of rates that are given here weren't tested themselves, and neither they nor the methods' agreement should be read as a forecast of whether or where a film grows. Each surface is one small, ideal patch, which is taken to stay as it is. A rate is that of the most reactive site that was found, however scarce, so a face with few such sites can seem as reactive as one with many. Steps, grain boundaries, dirt, later reactions, the precursor's decomposition in the gas and the growth of nuclei are left out, so a ratio of first steps' rates isn't a film's selectivity. This method's transition states missed our check against measurements: r²SCAN+rVV10 put 18 of 19, mostly of small molecules on silicon and metals, lower against the gas than experiments do, and was off by 0.38 eV on average (76% of their mean size, or 3.7 decades in a rate at 250 °C), and rev-vdW-DF2 by 0.30 eV (59%). A second check judged r²SCAN+rVV10's mean errors by pass marks that we fixed beforehand. Its measurements are mostly of small molecules, and its desorptions mostly of weakly bound ones, near 200 K. The 55 free-energy barriers to desorption from metals were 22% off, mostly too high, which passes, but is no better than guessing one value for all (rev-vdW-DF2 was 30% off, mostly too low, and misses). Without Au and Ag r²SCAN+rVV10's error is 32%, which would miss. The 31 on bare oxides and graphite were 18% off, which passes (rev-vdW-DF2 was 29% off, and misses). The 20 prefactors of desorption were 1.5 decades off, mostly too high, which only just passes, but is no better than guessing one value for all. The 16 free-energy barriers to a first reaction on metals were 26% off, mostly too low, which misses (rev-vdW-DF2 was 26% off, mostly too low, and misses). The 14 free-energy barriers to a layer's decomposition on metals were 51% off, mostly too high, which misses, and is no better than guessing one value for all (rev-vdW-DF2 was 50% off, and misses). The worst was four times too high, in a perfect layer that left its fragments no free site, and 3 more layers gave no value. The 10 chances that a precursor reacts at a collision were 4.2 decades off, too high in 8, which misses, and is no better than guessing one value for all (rev-vdW-DF2 was 4.0 decades off, too high in 8, and misses). About half of those references are our estimates from the dose that saturates a face, whereas the calculation is for its best site. The 12 chances that H₂ or CH₄ reacts at a collision with a metal were 1.6 decades off, too high in 12, which passes (rev-vdW-DF2 was 1.0 decades off, too high in 10, and passes). The 43 full layers' densities were 27% off, which misses. On metals the outcome was right for 42 of 43 molecules that react on heating, and 18 of 27 that leave whole, which misses. Another 5 of its slowest cases hadn't ended. No rate was checked for a precursor of Mo, Ru or Hf, on a native oxide, or for any precursor on a layer.", "definitions": "Energies are electronic ones, in eV, with no zero-point term. A binding energy, a top and a reaction energy count from the surface and the molecule apart, and are negative where they lie lower. A reaction's top is its highest saddle, or what stands in for one, and its products may lie higher still. Its barrier is that top above the whole molecule's bound state, as it's given. No barrier was searched between that state and the gas or a path's start, so the desorption barrier is taken as the binding's size. A reaction's values are those of the site where its path was followed, and its product may lie lower at another. A table of the fastest reaction's rates takes each method's own fastest at each temperature. But on a layer each reaction's way in from the gas was followed too, and gives the top where it's the harder step. A layer's loss counts from the intact layer, with any co-reactant apart. It's that of one of the better-held molecules, so a weaker one may go sooner, and the last ones later. A method that has no value for it is given r²SCAN+rVV10's in the fates. Those and the uptakes are a freshly dosed layer's, before any co-reactant. A star marks what is bound to the surface, and ·H a molecule or ligand that has taken up a hydrogen.", "rates": {"about": "Rates are by transition-state theory, from each named method's energies on r²SCAN+rVV10's structures, with a value for each temperature. The spread is the range of the methods' logarithms. rev-vdW-DF2 and optB88-vdW are close kin, so their agreement shows little. Gases are ideal, with their translation, rigid rotation, symmetry number and spin. Calculated vibrations are r²SCAN+rVV10's harmonic ones, of the whole molecule and of the surface's light atoms that it engages. A small imaginary one counts as real, and any under 50 cm⁻¹ is raised to that. Vibrations from the clean face are r²SCAN+rVV10's harmonic ones for the same sort of state without the inhibitor, so they leave out any entropy that crowding takes. Estimated vibrations come from a rule of ours, which turns a gas's rigid motions into soft vibrations and is fitted to calculated ones, so their prefactors are only typical ones. On 919 calculated states, most of them outside that fit, it misses the free energy's thermal part by 12% on average (about 13-fold in a rate at 280 °C), and by far more with bulky ligands, so it's shifted to match a like calculated state where there is one. Every site is taken to cover 0.2 nm², to match the calculated one, to ignore its neighbours and to trap each molecule that strikes it while it's empty. Desorption follows from that by detailed balance. “At once” marks a constant over kT/h, about 10¹³ s⁻¹, where this theory fails and no spread is given. A reaction's rate is how fast an unreacted site is converted for good, if that were its only reaction. A product can fall back until its by-product leaves, or until a further step uses it up, which is assumed to take a second. Only the time that a site spends unreacted is counted, so a rate can exceed that step's. A reaction with no barrier, whose product lies below the bound molecule, is taken straight from the gas, with no wait as that molecule, so its rate is an upper limit. A layer's group that leaves as a molecule counts as lost only once it's in the gas. An H atom that splits off an arriving molecule on a metal is assumed not to return. The rate includes the wait for a molecule, so it can't exceed the collisions, and methods that all reach that limit may still differ on the barrier. Tunnelling, other conformers and a weakly bound molecule's free gliding are left out, so the spread isn't the whole error. These are single steps on an ideal face, and not rates of growth.", "celsius": [250, 400, 550], "pressures_Pa": {"precursor": 10, "inhibitor": 100, "co-reactant": 100}}, "surfaces": {"Mo(110)": {"is": "bare Mo(110)", "work_function_eV": {"r²SCAN+rVV10": 4.74}}, "methoxylated cristobalite": {"is": "α-cristobalite SiO₂(101) with 4.9 OCH₃ per nm²", "slab's_band_edges_from_the_vacuum_eV": {"r²SCAN+rVV10": {"highest_filled": -6.72, "lowest_empty": -0.47}, "HSE06-D3(BJ)": {"highest_filled": -7.58, "lowest_empty": -0.55}}}}, "precursor_on_the_clean_surfaces": {"Mo(110)": {"cell": "1.12 nm², 64 atoms before the gas, 3×3 k-points and 510 eV", "doubts": ["Some of these results are doubtful; see the notes after them."], "whole_molecule": {"held_by": "4 bonds between its Mo and the face's Mo and 8 bonds between its Cl and the face's Mo", "shortest_distances_Å": {"its Mo to the face's Mo": 2.58, "its Cl to the face's Mo": 2.41}, "its_most_stretched_bond": "Mo–Cl, by 16%", "bader_charge_of_the_bound_molecule_e": -1.8, "binding_energy_eV": {"r²SCAN+rVV10": -6.78, "rev-vdW-DF2": -6.31, "optB88-vdW": -6.23, "spread": "0.55 eV (8%)"}, "vibrations": "calculated", "desorption": {"log10_prefactor_per_second_at_400_C": 17.4, "log10_rate_constant_per_second": {"r²SCAN+rVV10": [-46.6, -32.3, -23.3], "rev-vdW-DF2": [-42.0, -28.8, -20.4], "optB88-vdW": [-41.3, -28.2, -19.9], "spread": [5.3, 4.1, 3.4]}}}, "fastest_reaction_by_r²SCAN+rVV10_at_400_C": {"equation": "MoCl₅ → MoCl₄* + Cl*", "doubts": ["Some of these results are doubtful; see the notes after them."], "sort": "scission of its Mo–Cl bond", "bader_charge_of_the_gas's_atoms_at_its_end_e": -2.19, "reaction_energy_eV": {"r²SCAN+rVV10": -7.56, "rev-vdW-DF2": -6.98, "optB88-vdW": -6.85, "spread": "0.71 eV (9%)"}, "vibrations": "calculated", "notes_on_the_results": {"doubts": ["No barrier was found on the path to its product, so its rate is an upper limit."]}}, "notes_on_the_results": {"doubts": ["The search for poses also met a reacted state (MoCl₅ → MoCl₃* + Cl* + Cl*) at about -7.7 eV in r²SCAN+rVV10, below the bound molecule and every product on the surface that is given. No path to it is given, so the molecule may be held more firmly than these values and rates suggest."]}}, "methoxylated cristobalite": {"cell": "1.63 nm², 136 atoms before the gas, 1×1 k-points and 540 eV", "doubts": ["Some of these results are doubtful; see the notes after them."], "whole_molecule": {"held_by": "1 bond between its Mo and the face's O", "shortest_distances_Å": {"its Mo to the face's O": 2.25}, "its_most_stretched_bond": "Mo–Cl, by 3%", "bader_charge_of_the_bound_molecule_e": -0.11, "binding_energy_eV": {"r²SCAN+rVV10": -0.82, "rev-vdW-DF2": -0.61, "optB88-vdW": -0.89, "HSE06-D3(BJ)": -0.82, "spread": "0.28 eV (34%)"}, "vibrations": "calculated", "desorption": {"log10_prefactor_per_second_at_400_C": 17.4, "log10_rate_constant_per_second": {"r²SCAN+rVV10": [10.8, 12.3, 13.2], "rev-vdW-DF2": [12.8, "at once", "at once"], "optB88-vdW": [10.2, 11.8, 12.8], "HSE06-D3(BJ)": [10.8, 12.3, "at once"], "spread": [2.6, null, null]}}}, "fastest_reaction_by_r²SCAN+rVV10_at_400_C": {"equation": "OMe* + MoCl₅ → Cl* + MoCl₄(OMe)", "doubts": ["Its top is the highest structure on the lowest way through all that DFT's search calculated, and may be no true saddle.", "Some of these results are doubtful; see the notes after them."], "sort": "a swap of its Cl for the face's OMe", "lengths_at_its_top_Å": {"O–Si, parting": 1.77, "Mo–O, forming": 2.17, "Cl–Si, forming": 2.61}, "reaction_energy_with_the_by_product_in_the_gas_eV": {"r²SCAN+rVV10": -0.02, "rev-vdW-DF2": 0.02, "optB88-vdW": 0.06, "HSE06-D3(BJ)": -0.05, "spread": "0.11 eV"}, "desorption_barrier_of_the_by_product_eV": {"r²SCAN+rVV10": 0.68, "rev-vdW-DF2": 0.58, "optB88-vdW": 0.82, "HSE06-D3(BJ)": 0.72, "spread": "0.24 eV (35%)"}, "vibrations": "calculated and estimated", "log10_prefactor_per_second_at_400_C": 11.5, "notes_on_the_results": {"doubts": ["An approximate top stands in for its transition state, so its rate is rough."]}}, "other_reactions": [{"equation": "MoCl₅ → MoCl₄* + Cl*, opening one of the face's Si–O bonds", "doubts": ["Some of these results are doubtful; see the notes after them."], "r²SCAN+rVV10": {"reaction_energy_eV": 0.98}, "notes_on_the_results": {"doubts": ["At 400 °C its product mostly falls back.", "Another proposed path, which might be lower, came to nothing in DFT.", "A path with a saddle 0.45 eV lower was passed over, for its poorer product or its other stages."]}}], "notes_on_the_results": {"doubts": ["D3's coefficients for Mo switch near these structures, by a step of about 0.08 eV for each such atom, so HSE06-D3(BJ)'s values are less sure."]}}}, "inhibitor_on_the_clean_surfaces": {"Mo(110)": {"cell": "1.12 nm², 64 atoms before the gas, 3×3 k-points and 510 eV", "whole_molecule": {"held_by": "1 bond between its N and the face's Mo", "shortest_distances_Å": {"its N to the face's Mo": 2.45}, "its_most_stretched_bond": "Si–N, by 5%", "bader_charge_of_the_bound_molecule_e": -0.12, "binding_energy_eV": {"r²SCAN+rVV10": -1.33, "rev-vdW-DF2": -1.1, "optB88-vdW": -1.15, "spread": "0.23 eV (17%)"}, "vibrations": "calculated", "desorption": {"log10_prefactor_per_second_at_400_C": 18.3, "log10_rate_constant_per_second": {"r²SCAN+rVV10": [6.1, 8.9, 10.6], "rev-vdW-DF2": [8.4, 10.6, 12.0], "optB88-vdW": [7.9, 10.3, 11.7], "spread": [2.3, 1.7, 1.4]}}}, "fastest_reaction_by_r²SCAN+rVV10_at_400_C": {"equation": "SiMe₃(NMe₂) → C₅H₁₄NSi* + H*, by C–H scission", "doubts": ["Some of these results are doubtful; see the notes after them."], "sort": "scission of one of its C–H bonds", "lengths_at_its_top_Å": {"C–H, parting": 1.43}, "bader_charge_of_the_gas's_atoms_at_its_end_e": -1.11, "reaction_energy_eV": {"r²SCAN+rVV10": -2.35, "rev-vdW-DF2": -2.03, "optB88-vdW": -1.97, "spread": "0.38 eV (16%)"}, "vibrations": "calculated", "log10_prefactor_per_second_at_400_C": 12.0, "notes_on_the_results": {"doubts": ["By r²SCAN+rVV10 at 400 °C its H could return within a second, so its rate holds only if that H is carried off.", "Its reaction energy is that of a lower form of the product, to which no way was calculated."]}}, "other_reactions": [{"equation": "SiMe₃(NMe₂) → SiC₄H₁₂N* + CH₃*", "doubts": ["Some of these results are doubtful; see the notes after them."], "r²SCAN+rVV10": {"reaction_energy_eV": -2.36}, "notes_on_the_results": {"doubts": ["At 400 °C its product mostly falls back.", "Its reaction energy is that of a lower form of the product, to which no way was calculated."]}}, {"equation": "SiMe₃(NMe₂) → SiMe₃* + NMe₂*", "doubts": ["Some of these results are doubtful; see the notes after them."], "r²SCAN+rVV10": {"reaction_energy_eV": -2.42}, "notes_on_the_results": {"doubts": ["No path was found.", "On its path the molecule comes near its periodic image, so the values include that contact."]}}]}, "methoxylated cristobalite": {"cell": "1.63 nm², 136 atoms before the gas, 1×1 k-points and 540 eV", "doubts": ["Some of these results are doubtful; see the notes after them."], "whole_molecule": {"held_by": "no bond or hydrogen bond, going by distances", "shortest_distances_Å": {"its C to the face's H": 2.56}, "bader_charge_of_the_bound_molecule_e": 0.02, "binding_energy_eV": {"r²SCAN+rVV10": -0.48, "rev-vdW-DF2": -0.38, "optB88-vdW": -0.64, "HSE06-D3(BJ)": -0.49, "ωB97M-V": -0.54, "spread": "0.26 eV (54%)"}, "vibrations": "calculated", "desorption": {"log10_rate_constant_per_second": {"r²SCAN+rVV10": ["at once", "at once", "at once"], "rev-vdW-DF2": ["at once", "at once", "at once"], "optB88-vdW": [12.5, "at once", "at once"], "HSE06-D3(BJ)": ["at once", "at once", "at once"], "ωB97M-V": ["at once", "at once", "at once"]}}}, "fastest_reaction_by_r²SCAN+rVV10_at_400_C": {"equation": "OMe* + SiMe₃(NMe₂) → NMe₂* + SiMe₃(OMe)", "sort": "a swap of its NMe₂ for the face's OMe", "lengths_at_its_top_Å": {"O–Si, parting": 2.07, "Si–N, parting": 2.5, "Si–O, forming": 1.74, "N–Si, forming": 1.81}, "reaction_energy_with_the_by_product_in_the_gas_eV": {"r²SCAN+rVV10": 0.02, "rev-vdW-DF2": 0.06, "optB88-vdW": 0.02, "HSE06-D3(BJ)": 0.0, "ωB97M-V": 0.01, "spread": "0.06 eV"}, "desorption_barrier_of_the_by_product_eV": {"r²SCAN+rVV10": 0.46, "rev-vdW-DF2": 0.4, "optB88-vdW": 0.59, "HSE06-D3(BJ)": 0.43, "ωB97M-V": 0.49, "spread": "0.19 eV (41%)"}, "vibrations": "calculated", "log10_prefactor_per_second_at_400_C": 8.7}, "other_reactions": [{"equation": "SiMe₃(NMe₂) → SiMe₃* + NMe₂*, opening one of the face's Si–O bonds", "doubts": ["Some of these results are doubtful; see the notes after them."], "r²SCAN+rVV10": {"reaction_energy_eV": 1.83}, "notes_on_the_results": {"doubts": ["At 400 °C its product mostly falls back.", "Its saddle is DFT's version of a proposed path's top, and wasn't joined to the reactants and the product, so a higher one may lie on the way.", "Its reaction energy is that of a lower form of the product, to which no way was calculated."]}}], "notes_on_the_results": {"doubts": ["The search for poses also met a reacted state (SiMe₃(NMe₂) → SiC₃H₉* + C₂H₆N(CH₃)*, with what it took from the face in brackets) at about -1.6 eV in r²SCAN+rVV10, below the bound molecule and every product on the surface that is given. No path to it is given, so the molecule may be held more firmly than these values and rates suggest."]}}}, "inhibitor_layers": {"Mo(110)": {"form": "a layer of SiC₅H₁₄N from SiMe₃(NMe₂), held by C–Mo and N–Mo bonds (SiMe₃(NMe₂) → SiC₅H₁₄N* + ½ H₂)", "molecules_in_the_cell": 3, "molecules_per_nm2": 2.0, "height_Å": 5.5, "bonds_to_the_face": {"C–Mo": {"for_each_molecule": 2.3, "mean_Å": 2.36}, "N–Mo": {"for_each_molecule": 1.0, "mean_Å": 2.44}}, "share_of_the_face_hidden_from_above": 0.82, "widest_opening_from_above_Å": 1.9, "widest_opening_with_one_missing_Å": 7.2, "energy_of_adding_the_first_eV": {"r²SCAN+rVV10": -1.64, "rev-vdW-DF2": -1.46, "optB88-vdW": -1.42, "spread": "0.22 eV (13%)"}, "loss_by_heat": {"equation": "C₅H₁₄NSi* → CH₂* + C₄H₁₂NSi*", "doubts": ["Only the scission of one of each molecule's Si–C bonds was searched. Its other bonds may part far sooner.", "Some of these results are doubtful; see the notes after them."], "reaction_energy_eV": {"r²SCAN+rVV10": -0.34, "rev-vdW-DF2": -0.27, "optB88-vdW": -0.13, "spread": "0.21 eV (62%)"}, "vibrations": "calculated and estimated", "log10_rate_of_crossing_its_top_per_molecule_per_second": {"r²SCAN+rVV10": [10.1, 10.6, 11.0], "rev-vdW-DF2": [10.3, 10.8, 11.1], "optB88-vdW": [9.4, 10.1, 10.5], "spread": [0.9, 0.7, 0.6]}, "notes_on_the_results": {"doubts": ["By r²SCAN+rVV10 at 400 °C its product mostly falls back, so its rate of crossing is an upper limit on its decomposing by this path.", "In C₅H₁₄NSi* → CH₂* + C₄H₁₂NSi* nothing was followed to the gas. Its products lie where the path ended, which may be far above their lowest places. So the molecule may decompose nearly as fast as it crosses that top."]}}, "loss_by_H₂": {"equation": "C₅H₁₄NSi* + H₂ → SiMe₃(NMe₂) + H*", "doubts": ["Some of these results are doubtful; see the notes after them."], "reaction_energy_with_the_by_product_in_the_gas_eV": {"r²SCAN+rVV10": 0.46, "rev-vdW-DF2": 0.46, "optB88-vdW": 0.58, "spread": "0.12 eV (26%)"}, "vibrations": "calculated", "notes_on_the_results": {"doubts": ["This is of H₂'s binding. The bound molecule has a bond far longer than in the gas (H–H, by 25%), so it's only loosely called whole.", "The layer is crowded, in that its weakest molecule gains 0.4 eV less than a lone one in r²SCAN+rVV10. Any one molecule's loss can relieve that, so a fast loss may only thin the layer."]}}}, "methoxylated cristobalite": {"no_layer": "No layer was built, since by r²SCAN+rVV10 the whole molecule leaves within a second even at 100 °C, and no reaction that was found would leave a lasting product within an hour at 1 kPa and up to 400 °C."}}, "precursor_on_a_layer_with_one_molecule_missing": {"Mo(110)": {"note": "These take the layer as given, though r²SCAN+rVV10 doesn't show it to stay at 250 or 400 or 550 °C.", "cell": "1.54 nm², with 130 atoms in the slab and its layer, 2×2 k-points and a cutoff of 510 eV", "not_searched": ["No further reaction was searched, since in the learned potential the precursor reacts freely with the face itself."], "whole_molecule": {"held_by": "bonding of its Mo to the face's Mo and bonding of its Cl to the face's Mo", "shortest_distances_Å": {"its Cl to the face's Mo": 2.45, "its Mo to the face's Mo": 2.63}, "height_of_its_Mo_above_the_undisturbed_layer's_highest_heavy_atom_Å": -2.5, "bader_charge_of_the_bound_molecule_e": -1.97, "binding_energy_eV": {"r²SCAN+rVV10": -7.35, "rev-vdW-DF2": -6.75, "optB88-vdW": -6.74, "spread": "0.61 eV (8%)"}, "vibrations": "estimated", "desorption": {"log10_prefactor_per_second_at_400_C": 18.1, "log10_rate_constant_per_second": {"r²SCAN+rVV10": [-51.4, -35.9, -26.1], "rev-vdW-DF2": [-45.7, -31.4, -22.4], "optB88-vdW": [-45.6, -31.4, -22.4], "spread": [5.8, 4.5, 3.7]}}}, "fastest_reaction_by_r²SCAN+rVV10_at_400_C": {"equation": "MoCl₅ → MoCl₄* + Cl*", "doubts": ["Some of these results are doubtful; see the notes after them."], "sort": "scission of its Mo–Cl bond", "reaction_energy_eV": {"r²SCAN+rVV10": -7.4, "rev-vdW-DF2": -6.86, "optB88-vdW": -6.82, "spread": "0.58 eV (8%)"}, "vibrations": "from the clean face and estimated", "notes_on_the_results": {"doubts": ["No barrier was found on the path to its product, so its rate is an upper limit.", "That nothing hinders its way from the gas is the learned potential's finding alone."]}}, "other_reactions": [{"equation": "MoCl₅ → its products* (Mo–Cl parted)", "doubts": ["Some of these results are doubtful; see the notes after them."], "r²SCAN+rVV10": {"reaction_energy_eV": -7.59}, "notes_on_the_results": {"doubts": ["No barrier was found.", "That nothing hinders its way from the gas is the learned potential's finding alone."]}}]}}, "comparison": {"about": "These are calculated steps on ideal slabs, and no forecast of whether or where a film grows, even where the methods agree. A rule that we built on such steps called 22 of 50 published cases of selective deposition rightly (44%), where always saying “no selectivity” gets 25. What follows comes from the same states as the rates above. The precursor's uptake is how often an empty site gains it for at least a second. Where the bound molecule stays that long, every collision is assumed to count, less any that a calculated saddle before that state turns back. Otherwise it's the collisions times the chance of its likeliest reaction that leaves its central atom there. It has a range where a product can fall back or carry that atom off, or where the whole molecule, if it ignored its neighbours, would fill most sites but leaves within a second, as the further step that uses that state up takes a second or no time. Where r²SCAN+rVV10 has a by-product leave within that second, its calculated exit is the further step, and gives no range. By our own criterion the inhibitor stays where a lone molecule takes the layer's form within 100 s at 100 Pa, and then can't return to the gas within a second. A form that loses an H to a metal, or an acidic one to a bare metallic nitride's N or a metal's adsorbed O (whose hop to the metal is assumed), stays instead unless it's over 0.2 eV uphill in free energy, with that H adsorbed or gone as H₂ at 0.1 Pa, and always where we lack the H's energy. The layer is then taken to be complete, unless heat removes one of its molecules, or takes one over the top of a scission on a metal (other than a β hydrogen's), within a second, which may only thin it, and the precursor then has no rate. Nor has it where a form that wouldn't last crosses such a top, or loses one of two fragments other than H, sooner than it returns to the gas. Otherwise, where no form stays the surface is taken to be clean, though a few molecules may still break there, and where only another form does, whose layer wasn't calculated, the precursor has no rate. A layer is full by our own cut-off on what a further molecule gains, and a missing molecule's site is as it was before the inhibitor came. Further bonds, cross-links and reactions of a molecule's leftover ligands are left out, and only a few sorts of loss were searched. A form that has given off a by-product is assumed not to return, though on a hydroxylated oxide it might, by taking a neighbouring OH's proton.", "the_inhibitor's_fate": {"Mo(110)": {"note": "These leave out a possible way of decomposing, which wasn't searched.", "r²SCAN+rVV10": ["thins or decomposes", "thins or decomposes", "thins or decomposes"], "rev-vdW-DF2": ["thins or decomposes", "thins or decomposes", "thins or decomposes"], "optB88-vdW": ["thins or decomposes", "thins or decomposes", "thins or decomposes"]}, "methoxylated cristobalite": {"r²SCAN+rVV10": ["reacts too slowly to stay", "reacts too slowly to stay", "reacts too slowly to stay"], "rev-vdW-DF2": ["reacts too slowly to stay", "reacts too slowly to stay", "reacts too slowly to stay"], "optB88-vdW": ["reacts too slowly to stay", "reacts too slowly to stay", "reacts too slowly to stay"], "HSE06-D3(BJ)": ["reacts too slowly to stay", "reacts too slowly to stay", "reacts too slowly to stay"], "ωB97M-V": ["reacts too slowly to stay", "reacts too slowly to stay", "reacts too slowly to stay"]}}, "log10_of_the_precursor's_uptake_on_Mo(110)_over_that_on_methoxylated cristobalite": {"without the inhibitor": {"r²SCAN+rVV10": ["11.1 to 29.3", "10.0 to 27.1", "9.2 to 25.6"], "rev-vdW-DF2": ["12.7 to 31.8", "11.2 to 29.0", "10.2 to 27.2"], "optB88-vdW": ["10.6 to 29.3", "9.6 to 27.0", "8.9 to 25.6"], "spread": [2.5, 2.0, 1.6]}}, "at_400_C": {"without the inhibitor": "By r²SCAN+rVV10, on Mo(110) the precursor binds by 6.8 eV and stays, and is assumed to be taken up at every collision, which is an upper limit, as any barrier on its way in is left out. On methoxylated cristobalite the precursor is taken up by reacting (MoCl₅ → MoCl₄* + Cl*, opening one of the face's Si–O bonds), at under 10^-10 s⁻¹, or at very roughly 10^-6 s⁻¹ if the product of another path (OMe* + MoCl₅ → Cl* + MoCl₄(OMe)), which can fall back or desorb, is used up at once. On methoxylated cristobalite that reaction may have an easier way than the one that is given, so the rate may be too low. Its calculated uptake is at least tenfold faster on Mo(110) by all 3 methods."}}, "run_times": {"about": "Measured hours of all the calculations that this pair draws on, most of which other records share. A card is a GPU.", "programs": ["dft", "dft", "PET-MAD-S 1.6.0", "simple-dftd3 1.7"], "r²SCAN+rVV10": {"core_hours": 1930.44}, "rev-vdW-DF2": {"core_hours": 123.05}, "optB88-vdW": {"core_hours": 120.45}, "HSE06-D3(BJ)": {"core_hours": 68.41, "card_hours": 0.01}, "ωB97M-V": {"core_hours": 42.96, "card_hours": 0.01}, "searches, and other runs": {"core_hours": 451.37, "card_hours": 0.21}}}